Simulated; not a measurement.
{"formula": "YAsO4", "space_group": "I4_1/amd", "property": "relaxed structure and ground state", "method": {"name": "LAK", "program": "VASP 6.6.1", "in_general": "The crystal is relaxed with density functional theory in VASP, a plane-wave PAW code, using LAK, a meta-GGA functional, with spin. DFT starts from a learned potential's guess (PET-MAD or PET-OMat) where that lies near the starting structure, and from the starting structure too where the guess goes far. A few collinear magnetic orders are tried wherever a moment survives, and the relaxation keeps the starting symmetry unless such an order lowers it. All this is at 0 K, for perfectly ordered crystals, without zero-point energy, spin–orbit coupling, a Hubbard U or long-range dispersion forces. VASP gives the energies, forces and stresses, and our own optimiser moves the atoms and the cell, with the stress corrected for the finite cutoff."}, "values": {"volume_Å3_per_atom": 13.34, "density_g_per_cm3": 4.73, "formation_energy_eV_per_atom": -2.65, "band_gap_eV": 4.87, "least_direct_gap_eV": 4.87, "magnetic_order": "none"}, "structure": {"origin_choice": 2, "cell": {"a": 7.102, "c": 6.347}, "sites": [["Y", "4a", 0, 0.75, 0.125], ["As", "4b", 0, 0.25, 0.375], ["O", "16h", 0, 0.0692, 0.2013]], "relaxed_in": "LAK", "starting_structure": "a calculated one from the Materials Project", "before_relaxation": {"space_group": "I4_1/amd", "origin_choice": 2, "cell": {"a": 7.068, "c": 6.311}, "sites": [["Y", "4a", 0, 0.75, 0.125], ["As", "4b", 0, 0.25, 0.375], ["O", "16h", 0, 0.0682, 0.2]]}}, "notes_on_the_results": {"notes": ["Relaxed YAsO₄: space group I4_1/amd, 12 atoms in the primitive cell, 13.34 Å³ per atom, 4.73 g/cm³", "Neighbours: Y has 8 O (4 at 2.32 and 4 at 2.44 Å). As has 4 O at 1.69 Å [AsO₄ tetrahedron, angles 99 to 115°]. O has 1 As at 1.69 Å and 2 Y at 2.32 and 2.44 Å. The shortest Y–Y distance is 3.89 Å.", "Formation energy: −2.650 eV per atom, from hcp Y (space group P6_3/mmc, ferromagnetic in LAK, unlike the real metal), grey As (space group R-3m) and O₂ molecules.", "Magnetism: no moments survive from a start with parallel spins.", "Band gap (LAK): 4.87 eV, direct, at Γ."]}, "run_times": {"this_calculation": ["VASP, LAK single point, 2 runs (12 atoms): 1.8 min (3×3×3 k-mesh, spin-polarised, light settings) and 2.1 min (5×5×5 k-mesh) on 4 vCPUs (Intel Xeon).", "The learned potential PET-OMat, finite-difference Hessian to precondition DFT's relaxation (12 atoms): 10 s on 4 vCPUs (AMD EPYC).", "VASP, LAK relaxation (12 atoms, 3×3×3 k-mesh, 3 steps): 3.3 min on 4 vCPUs (Intel Xeon).", "VASP, LAK single point with band energies (12 atoms, 4×4×4 k-mesh, bands at 79 k-points): 7.5 min on 4 vCPUs (Intel Xeon).", "Together these used 59 vCPU-minutes."]}}